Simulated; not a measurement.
{"step": "AlH(CH3)2* → AlH(CH3)* + CH3*", "covered_by": "iPr-dad*, 2 in the cell, or 1.2 a nm²", "abbreviations": {"iPr-dad": "1,4-diisopropyl-1,4-diazabutadiene, C8H16N2"}, "face": "NiAl(110)", "about": "Part of a network of reactions for the thermal atomic layer deposition of NiAl on itself. The slab was cut from the crystal at rev-vdW-DF2's lattice (a = 2.881 Å), and is 6.2 Å thick, with its lowest 50% of atoms held and Al and Ni outermost. In rev-vdW-DF2 it had the lowest surface energy of 8 endings of 5 low-index faces that aren't polar, each in its smallest cell, at chemical potentials midway between those of the film's equilibria with its two neighbouring solids. In rev-vdW-DF2's tests of this slab with Cl, CO and an adatom, a finer k-mesh than the energies' moved an energy of adsorption by up to 0.02 eV (1.2%), a wider cell (where the site was the same) by 0.01 eV (1.1%), and more held layers by 0.04 eV (2.9%), where the percentages are of those energies' mean size.", "method": "Plane-wave PAW DFT in our DFT code. rev-vdW-DF2 made the structures and vibrations, from starts that learned potentials proposed, and r²SCAN+rVV10, optB88-vdW and RPBE are single points on those structures. optB88-vdW is close kin to rev-vdW-DF2, so their agreement shows little. RPBE has no dispersion, so it binds large fragments too weakly, to the slab and to each other. A star marks what is adsorbed. Energies are electronic, with no zero-point energy unless they say so. PET-MAD ran with D3 dispersion. The slab is Al56Ni56, with its lowest 56 atoms held, in a cell of 1.64 nm² by 25 Å, with a dipole correction. Its k-mesh is 2×2 shifted for structures and 3×3 for energies, which are extrapolated from a Gaussian smearing of 0.2 eV. Each energy had a search for lower electronic states. rev-vdW-DF2's also tested for a magnet, and the other methods have spin only where it found one. In a bond or a structure the slab's atoms are marked (s) and the layer's (l), and z is from the slab's highest atom under the layer alone. Atoms count as bonded within 1.22 times the sum of their covalent radii plus 0.1 Å, and hollows of different stacking aren't told apart. Wavenumbers are with the slab held still, so by the reduced mass the stretch of a bond to one of its atoms is too low, by up to about half where that atom is much the lighter. The layer is held still too, so the stretch of a heavy atom's bond to one of its light atoms can be several times too low. The layer's copies are spectators, and whatever the equation names is added to them. Every structure has that same count, which stay whole on the slab but are arranged anew, and its energy is taken against the layer alone, as its own search arranged it, which needn't be the lowest way. What is added can squeeze the spectators into the rest of a small cell, which can cost more than on a wide face at this coverage. Only a metal atom that is added, bare or in a complex, may bond to spectators, and not if one of its ligands is their like. Any other bond to one counts as another species, and so as another step. Whether such a layer would form, or last at a process's temperature, isn't tested here. Each reactant and product is at its lowest found, in a cell of its own with the whole layer. But AlH(CH3)2* was sought by landing the free molecule, so a lower form may lie behind a barrier. A path may pass through such a form, and the values still count from the given one.", "the_layer_alone_in_rev-vdW-DF2": {"copies_by_their_bonds": {"C to 1 Ni; N to 1 Al; N to 1 Al and 1 Ni": 2}}, "search": "The learned potential PET-MAD began 18 scans and 40 guesses with the bonds half made, tried tops in 64 further arrangements of the spectators, and refined the lowest. DFT tried 3 of its lowest paths, and a lower one may exist. Moves between sites, of the spectators too, are taken to be faster than the step.", "known_errors": ["Against 15 barriers of small molecules on Ru, Rh, Ir and NiAl, derived from measurements (three are those of functionals that match molecular beams, one of them RPBE), the mean absolute error was 0.41 eV (46% of the mean size) in rev-vdW-DF2, 0.50 (55%) in r²SCAN+rVV10, 0.35 (39%) in optB88-vdW and 0.16 (18%) in RPBE. On average rev-vdW-DF2 put the 7 from the gas 0.56 eV (77%) too low, the 5 splittings on the surface 0.29 eV (31%) too low and the 3 recombinations 0.28 eV (22%) too high. In rev-vdW-DF2, 29 differences between them of over 0.2 eV (0.87 on average) were 58% off, and 86% had the right sign. So rev-vdW-DF2 missed our pass mark (0.2 eV and 25%, with differences under 50% off and 85% right in sign). RPBE met it. Trends between faces are barely tested. No measured case had a halogen, a precursor or a large ligand, or was on Mo or a silicide.", "In all 26 whole reactions that were checked against tabulated enthalpies (of metal halides, carbonyls and RuO₄), all four methods put the way from the gaseous precursor to the film too far uphill, by a mean 1.6 to 1.9 eV a molecule (47% to 57% of the mean size). Their spread doesn't show this error, and how it's shared among the steps is unknown.", "That check is of clean faces. Among spectators only two values were checked, water's binding among O on Ru and CO's barrier to burning among O on Rh (with 0.44 of a layer, against the measured 0.5), and the mean absolute error was 0.18 eV (20% of the mean size) in rev-vdW-DF2, 0.33 (37%) in r²SCAN+rVV10, 0.18 (21%) in optB88-vdW and 0.27 (30%) in RPBE. These are too few for a pass.", "A lower arrangement may exist. A fragment that is no step's reactant has seldom had such a start.", "Of 161 random states and tops on covered faces, a search twice as long from another seed found one lower by over 0.1 eV for 29 (18%), by 1.12 eV at most, and only a higher one for 25. It found one for 1 of the 2 that had none.", "In 14 random cases with no spin in the narrower cells, VASP's r²SCAN+rVV10 gave the saddles' heights over their two ends within 0.008 eV of this program's on average (1.0% of their mean size), and 0.04 eV at worst."], "outcome": "The top is a saddle that was converged on DFT's forces, with a negative curvature along its mode. DFT relaxations from its two sides gave the structures before and after it. Those could stop at 0.05 eV/Å, so either may be a shelf and no true minimum.", "top_above_the_reactants_eV": {"covered": {"rev-vdW-DF2": 0.55, "r²SCAN+rVV10": 0.47, "optB88-vdW": 0.62, "RPBE": 0.85, "range": "0.38 eV, 61% of their mean size (0.15 eV without RPBE)"}, "clean": {"rev-vdW-DF2": 0.39, "r²SCAN+rVV10": 0.31, "optB88-vdW": 0.43, "RPBE": 0.53}}, "top_above_the_free_molecule_eV": {"covered": {"rev-vdW-DF2": -1.29, "r²SCAN+rVV10": -1.66, "optB88-vdW": -1.26, "RPBE": 0.09, "range": "1.75 eV, 163% of their mean size (0.40 eV without RPBE)", "signs": "differ, but only by RPBE's"}, "clean": {"rev-vdW-DF2": -1.4, "r²SCAN+rVV10": -1.78, "optB88-vdW": -1.29, "RPBE": -0.54}}, "top_above_the_products_eV": {"covered": {"rev-vdW-DF2": 0.19, "r²SCAN+rVV10": 0.26, "optB88-vdW": 0.13, "RPBE": 0.3, "range": "0.17 eV, 77% of their mean size (0.13 eV without RPBE)"}, "clean": {"rev-vdW-DF2": 0.11, "r²SCAN+rVV10": 0.2, "optB88-vdW": 0.04, "RPBE": 0.13}}, "reaction_energy_eV": {"covered": {"rev-vdW-DF2": 0.36, "r²SCAN+rVV10": 0.21, "optB88-vdW": 0.48, "RPBE": 0.54, "range": "0.33 eV, 83% of their mean size (0.27 eV without RPBE)", "signs": "agree"}, "clean": {"rev-vdW-DF2": 0.28, "r²SCAN+rVV10": 0.11, "optB88-vdW": 0.39, "RPBE": 0.39}}, "rise_of_the_top_from_the_clean_face_eV": {"rev-vdW-DF2": 0.11, "r²SCAN+rVV10": 0.12, "optB88-vdW": 0.03, "RPBE": 0.63, "range": "0.60 eV, 270% of their mean size (0.09 eV without RPBE)", "signs": "too near zero to tell"}, "entrance": "PET-MAD pressed the molecule through the layer onto the slab and lifted it off in several ways, and DFT relaxed only the highest point of the lowest one or two, with the height of its centre held and springs that keep its bonds from stretching far, which can raise it. A point whose layer then moved by over 0.8 Å is passed over, so the easiest way in may be lower. It lay 5.6 Å from the slab, and at -0.12 eV against the free molecule in rev-vdW-DF2. So no clear barrier over the gas was seen, but the potential may hide one further in. The layer moved by up to 0.5 Å in that relaxation, so a point further in may lie higher.", "rates": {"about": "By transition-state theory, at kT/h over the highest in free energy of the top and the two sides, with no tunnelling, diffusion or count of equivalent paths. Where two fragments meet, a constant is per site, and is to be multiplied by both coverages. The adsorbate's atoms vibrate harmonically on a rigid slab, with imaginary modes and those under 50 cm⁻¹ raised to that, which understates the entropy of what is loosely bound. They leave out the layer's own vibrations and the entropy of its arrangements.", "°C": [200, 300, 400], "forward": {"rev-vdW-DF2_zero_point_change_to_the_top_eV": -0.01, "rev-vdW-DF2_prefactor_over_the_top_at_300_°C_per_s": "9.1e+11", "log10_rate_constant_per_s": {"rev-vdW-DF2": [6.2, 7.2, 7.9], "r²SCAN+rVV10": [7.0, 7.9, 8.5], "optB88-vdW": [5.5, 6.6, 7.4], "RPBE": [3.0, 4.6, 5.7], "range": [4.0, 3.3, 2.8], "range_without_RPBE": [1.5, 1.3, 1.1]}}, "backward": {"rev-vdW-DF2_zero_point_change_to_the_top_eV": -0.01, "rev-vdW-DF2_prefactor_over_the_top_at_300_°C_per_s": "2.3e+13", "log10_rate_constant_per_s": {"rev-vdW-DF2": [11.4, 11.7, 12.0], "r²SCAN+rVV10": [10.7, 11.2, 11.5], "optB88-vdW": [12.0, 12.3, 12.5], "RPBE": [10.2, 10.8, 11.2], "range": [1.8, 1.5, 1.3], "range_without_RPBE": [1.3, 1.1, 1.0]}}, "from_the_gas": {"about": "Of an ideal gas that is trapped at every collision, and then either leaves or takes this step, on 15 sites a nm². It assumes a free way to where the path begins, which may be a ready hole in the layer, so the real chance may be orders of magnitude lower.", "collisions_per_site_and_s_at_10_Pa": [11000.0, 9600.0, 8900.0], "log10_chance_per_collision_if_the_way_in_is_free": {"rev-vdW-DF2": [0.0, 0.0, 0.0], "r²SCAN+rVV10": [0.0, 0.0, 0.0], "optB88-vdW": [0.0, 0.0, 0.0], "RPBE": [-6.9, -6.6, -6.3], "range": [6.9, 6.6, 6.3], "range_without_RPBE": [0.0, 0.0, 0.0]}}}, "in_rev-vdW-DF2": {"apart": {"AlH(CH3)2*": "Al to 2 Al and 2 Ni; H to 1 Ni", "AlH(CH3)*": "Al to 2 Al and 2 Ni; H to 1 Ni; Al to a spectator's N", "CH3*": "C to 1 Al and 2 Ni"}, "along_the_path": {"before": {"eV_against_the_top_on_the_structures_mesh": -0.37, "parting_Al1–C6_Å": 2.01, "bonded": "Al to 2 Al and 2 Ni; H to 1 Ni"}, "top": {"eV_against_the_top_on_the_structures_mesh": 0.0, "parting_Al1–C6_Å": 2.96, "bonded": "Al to 2 Al and 2 Ni; C to 1 Al; H to 1 Ni"}, "after": {"eV_against_the_top_on_the_structures_mesh": -0.02, "parting_Al1–C6_Å": 3.24, "bonded": "Al to 2 Al and 2 Ni; C to 1 Al and 1 Ni; H to 1 Ni"}}, "at_the_top": {"bonds_to_the_slab_Å": {"Al1–Ni(s)": [2.33, 2.42], "Al1–Al(s)": [2.76, 2.8], "C6–Al(s)": [2.09], "H10–Ni(s)": [1.55]}, "own_bonds_Å": {"Al1–C2": 1.97, "Al1–H10": 1.87}, "bader_charge_e": -0.09, "bader_charges_e": {"Al1": 1.79, "C2": -0.71, "C6": -0.67}, "work_function_eV": {"the_layer_alone": 3.62, "with_it": 3.52}, "wavenumbers_cm-1": "64i 59 90 105 140 169 181 246 277 363 393 563 614 628 638 647 874 1160 1168 1355 1368 1394 1400 1643 2750 2914 2929 2988 3004 3010", "to_the_nearest_spectators_Å": ["H10–H(l) 2.19", "H9–H(l) 2.25"], "structure_Å": "Al1 0.00 0.00 1.60; C2 -0.07 -0.17 3.55; H3 0.40 0.68 4.06; H4 -1.12 -0.24 3.89; H5 0.44 -1.09 3.88; C6 -1.20 2.70 1.77; H7 -1.24 3.82 1.71; H8 -0.32 2.49 2.41; H9 -2.12 2.40 2.29; H10 1.42 1.17 1.29; Al(s) 1.25 -1.67 -0.28; Al(s) -1.19 1.81 -0.12; Ni(s) -1.11 -0.70 -0.33; Ni(s) 1.30 0.89 -0.24; H(l) 2.97 1.01 2.83; H(l) -2.99 4.32 3.09"}}, "notes": ["Some of the clean face's values are from a cell of another width."], "run_times": ["a search for a fragment's layers with the learned potential PET-MAD (268 atoms): 5,467 s on 16 vCPUs (AMD EPYC).", "anneals by molecular dynamics, and relaxations with a learned potential, and not DFT (164 atoms): 91 s on one shared H100.", "relaxations with a learned potential, and not DFT (164 atoms): 1 s on one shared H100.", "rev-vdW-DF2 relaxation of a slab in our DFT code, 4 runs (164 atoms): 470 to 652 s each on 16 vCPUs (AMD EPYC).", "rev-vdW-DF2 single point on a slab in our DFT code, with a search for lower electronic states, 4 runs (164 to 174 atoms): 64 to 855 s each on 16 vCPUs (AMD EPYC, Intel Xeon).", "a search for a fragment's poses with the learned potential PET-MAD (122 atoms): 1,419 s on 16 vCPUs (AMD EPYC).", "a search for a step's saddles with the learned potential PET-MAD, 2 runs (122 to 174 atoms): 935 to 2,039 s each on 16 vCPUs (AMD EPYC, Intel Xeon).", "a search for a fragment's poses among spectators with the learned potential PET-MAD (174 atoms): 1,347 s on 16 vCPUs (AMD EPYC).", "rev-vdW-DF2 search for a saddle and its ends in our DFT code, with the learned potential PET-MAD choosing the steps (174 atoms): 1,406 s on 16 vCPUs (AMD EPYC).", "r²SCAN+rVV10 single point on a slab in our DFT code, with a search for lower electronic states, 2 runs (164 to 174 atoms): 257 to 443 s each on 16 vCPUs (AMD EPYC).", "optB88-vdW single point on a slab in our DFT code, with a search for lower electronic states, 2 runs (164 to 174 atoms): 88 to 161 s each on 16 vCPUs (AMD EPYC, Intel Xeon).", "RPBE single point on a slab in our DFT code, with a search for lower electronic states, 2 runs (164 to 174 atoms): 77 to 100 s each on 16 vCPUs (AMD EPYC, Intel Xeon).", "rev-vdW-DF2 force constants of an adsorbate by finite differences in our DFT code, 2 runs (174 atoms): 882 to 2,650 s each on 16 vCPUs (AMD EPYC, Intel Xeon)."]}